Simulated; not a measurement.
{"material": "amorphous Si₅₂N₂₅C₂₃ at 2.590 g/cm³", "nominal_atomic_percent": {"C": 23.0, "N": 25.0, "Si": 52.0}, "how_its_cells_were_made": "Learned potentials (NEPs) cooled 6 melts of about 100 atoms (starting temperature 3800 to 4300 K) at 8.7 to 140 K/ps, at the stated density. Of several coolings of each, the amorphous one of lowest energy was annealed by the learned potential PET-MAD. The amorphous ones were 1 from NEP89 and 5 from the NEP fitted to PBEsol. VASP, in r²SCAN+rVV10 without spin, then relaxed each glass's atoms at 0 K. Springs hindered gas molecules from forming while it was hot. The density is an input. So fast a quench leaves far more dangling bonds than a real film has, and the composition may really crystallise or unmix.", "cell": "Number 6 of 6. One cell's values scatter about the glass's.", "atoms_in_the_cell": {"C": 24, "N": 26, "Si": 54}, "structure": {"method": "A learned potential's quench, last relaxed in r²SCAN+rVV10 by our DFT code.", "cubic_cell_side_angstrom": 11.162, "positions_angstrom": {"C": [[10.63, 8.97, 9.83], [6.71, 10.68, 3.83], [3.89, 4.84, 1.24], [4.44, 8.52, 4.72], [4.39, 2.84, 10.0], [9.32, 1.4, 3.56], [9.67, 4.86, 10.53], [1.13, 0.68, 3.8], [8.86, 8.51, 0.99], [8.42, 0.77, 7.67], [9.39, 7.88, 9.43], [7.16, 0.35, 6.71], [2.48, 0.3, 4.67], [7.21, 8.49, 5.49], [1.71, 6.54, 4.48], [2.08, 6.67, 5.94], [8.18, 7.3, 0.94], [5.25, 6.43, 6.35], [2.66, 2.18, 1.45], [3.82, 2.38, 2.56], [0.63, 5.94, 8.61], [5.76, 0.79, 3.87], [6.52, 5.7, 5.72], [9.67, 10.37, 5.4]], "N": [[5.85, 0.35, 9.33], [9.0, 2.17, 0.69], [6.8, 4.3, 0.15], [10.58, 2.85, 8.64], [1.7, 3.85, 3.34], [6.05, 3.15, 5.76], [2.14, 2.06, 7.59], [5.98, 4.68, 8.35], [8.61, 3.87, 6.93], [4.57, 0.73, 6.67], [0.46, 4.14, 6.55], [7.53, 2.58, 9.3], [10.3, 4.71, 4.44], [6.17, 3.75, 2.9], [11.05, 5.89, 2.38], [8.24, 10.98, 10.56], [3.16, 4.57, 7.72], [5.26, 9.21, 7.78], [8.99, 4.13, 2.11], [8.31, 6.47, 3.66], [1.77, 3.64, 10.04], [4.19, 5.06, 4.23], [10.93, 1.32, 6.35], [6.24, 1.44, 0.81], [3.66, 6.97, 8.68], [9.49, 6.43, 6.48]], "Si": [[7.07, 6.89, 2.44], [2.17, 9.74, 0.85], [3.32, 0.47, 1.03], [8.29, 0.04, 2.91], [5.6, 10.94, 7.71], [1.12, 2.34, 2.59], [2.83, 0.73, 6.62], [0.03, 4.29, 9.59], [0.49, 2.55, 7.27], [4.05, 8.64, 9.01], [9.56, 9.31, 2.54], [5.01, 1.15, 10.68], [0.87, 7.0, 1.52], [4.53, 5.66, 7.87], [9.99, 11.16, 7.05], [4.24, 8.48, 0.43], [1.45, 8.08, 3.49], [5.91, 1.43, 5.69], [6.88, 4.28, 6.85], [6.17, 3.67, 9.77], [8.88, 2.65, 8.14], [0.73, 10.28, 2.71], [8.55, 3.86, 0.45], [10.31, 7.16, 7.9], [1.43, 8.4, 6.27], [0.92, 8.34, 10.73], [0.7, 5.16, 3.77], [5.71, 2.11, 2.41], [9.03, 9.44, 10.52], [2.94, 3.17, 8.74], [7.76, 10.26, 5.41], [6.14, 8.81, 3.82], [7.54, 0.79, 9.28], [7.92, 0.85, 0.81], [5.79, 4.38, 4.51], [3.07, 3.47, 0.12], [1.63, 5.29, 7.15], [3.03, 6.4, 0.64], [0.05, 9.53, 8.17], [2.3, 9.95, 7.93], [5.56, 8.26, 6.33], [2.14, 6.67, 9.65], [2.89, 9.53, 4.73], [9.98, 4.74, 6.12], [10.58, 8.93, 4.65], [10.58, 0.81, 4.7], [3.89, 0.7, 3.41], [3.82, 6.58, 5.06], [8.01, 6.82, 5.38], [3.38, 4.15, 2.97], [9.0, 6.5, 10.61], [9.52, 5.4, 3.06], [9.79, 2.54, 2.24], [5.86, 4.89, 1.54]]}}, "density": {"method": "It's an input.", "g_per_cm3": 2.59}, "pressure": {"method": "The static pressure at that density, in r²SCAN+rVV10 by our DFT code.", "known_error": "It was within 1.5 GPa of VASP's in 19 films. It depends on the quench, and isn't a prediction of a deposited film's stress.", "gpa": -6.2}, "thermal_conductivity": {"method": "Calculated by the harmonic theory of Allen and Feldman, in r²SCAN+rVV10 without spin, by our plane-wave PAW DFT code. That relaxed the cell's atoms again at its volume, to 0.003 eV/Å, and found its force constants by perturbation theory, at 500 eV and the k-point (¼, ¼, ¼). They were interpolated to 4×4×4 wavevectors. The long-ranged forces of the Born charges are left out in this cell, where the filled and empty levels at that k-point, which may be a defect's, lie within 0.5 eV, and the levels there are smeared by 0.05 eV. A mode's diffusivity sums its couplings to the others by the heat flux, and we gave that sum's delta function a Gaussian's standard deviation of 1.5 meV, which is four spacings of the lower half of the modes. The modes have Bose–Einstein statistics, and the structure is frozen at every temperature. Anharmonicity, the long free paths of sound waves, any electrons' heat and a film's interfaces are left out.", "known_error": "It failed its check, and can read far too low. For 17 films of silicon nitride, silicon and carbon at room temperature, it gave a median 0.7 of the measured value, and 0.4 to 1.0 for eight in ten. It told them apart no better than one constant does. Hydrogenated silicon came out at a third of the measured value, and a bulk diamond-like carbon at under a tenth. Three carbon films read 0.8 to 1.5 at room temperature, and 0.4 to 0.9 at 100 K.", "cautions": ["Some of these results are doubtful; see the notes after them."], "at_300_k_w_per_m_k": 1.08, "along_x_y_and_z_at_300_k_w_per_m_k": [1.1, 1.06, 1.06], "by_temperature_w_per_m_k": {"100 K": 0.45, "150 K": 0.698, "200 K": 0.873, "250 K": 0.993, "300 K": 1.08, "400 K": 1.18, "500 K": 1.24, "600 K": 1.27}, "notes_on_the_results": {"cautions": ["In this cell, halving or doubling the Gaussian changes the value at 100 K by 15%."]}}, "run_times": ["r²SCAN+rVV10 relaxation, perturbation theory and Allen–Feldman sums in our DFT code (104 atoms): 539 s on 16 vCPUs (AMD EPYC)."]}